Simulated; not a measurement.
{"formula": "C6H5BrN2O2", "space_group": "Pna2_1", "property": "refractive index and optical absorption", "method": {"name": "r²SCAN+rVV10 by independent particles, moved to HSE06's gap, without excitons, local fields, phonons or spin–orbit coupling", "program": "dft", "known_error": "In our tests on three crystals of molecules or rare-gas atoms the refractive index was 6 to 9% too high, partly because their relaxed cells are denser than the measured ones."}, "notes": ["Local fields, which are strong in a molecule or a molecular ion, would lower the index most along its bonds, and can halve the birefringence, though they hardly changed a carbonate's.", "The onsets rest on HSE06's gap, which is too narrow in such crystals, and leave out excitons, which lower a real edge and so take back much of that error, or reverse it. In our two tests, that gap lay 0.3 and 0.4 eV above the measured edge of absorption.", "The remaining notes are on the crystal's structure and ground state.", "In a crystal of molecules, the gap in r²SCAN+rVV10 was typically 35 to 45% narrower than by G₀W₀ in our tests."], "structure": {"cell": {"a": 10.951, "b": 16.635, "c": 3.8}, "sites": [["C", "4a", 0.135, 0.1032, 0], ["C", "4a", 0.1453, 0.6287, 0.145], ["C", "4a", 0.1745, 0.1805, 0.9174], ["C", "4a", 0.1817, 0.5494, 0.2247], ["C", "4a", 0.2065, 0.039, 0.9036], ["C", "4a", 0.216, 0.6936, 0.2383], ["H", "4a", 0.043, 0.4971, -0.0448], ["H", "4a", 0.0502, 0.0945, 0.1404], ["H", "4a", 0.0604, 0.6386, 0.0047], ["H", "4a", 0.1425, 0.4299, 0.1403], ["H", "4a", 0.1871, 0.7541, 0.1762], ["O", "4a", 0.0109, 0.2346, 0.2145], ["O", "4a", 0.1352, 0.3157, 0.9456], ["N", "4a", 0.1021, 0.2474, 0.0323], ["N", "4a", 0.108, 0.4865, 0.1404], ["Br", "4a", 0.1546, 0.9338, 0.0226]], "relaxed_in": "r²SCAN+rVV10", "starting_structure": "a measured one from the Crystallography Open Database"}, "values": {"refractive_index_at_long_wavelengths": 1.96, "electronic_permittivity": 3.84, "refractive_index_at_589_nm": 2.13, "refractive_index_at_589_nm_by_polarisation": {"along a": 2.13, "along b": 2.46, "along c": 1.75}, "birefringence_at_long_wavelengths": 0.528, "birefringence_at_589_nm": 0.711, "abbe_number": 4.7, "onset_of_direct_absorption_at_1_per_μm_eV": 2.84, "onset_above_band_gap_eV": 0.0, "onset_of_direct_absorption_at_10_per_μm_eV": 2.87, "direct_absorption_at_589_nm_per_μm": 0, "efficiency_of_an_ideal_solar_cell_0.5_μm_thick_by_direct_absorption_percent": 6.3}, "ground_state": {"method": "r²SCAN+rVV10", "program": "dft", "energy_above_hull_meV_per_atom": 436, "magnetic_order": "none"}, "notes_on_the_results": {"notes": ["Every transition is moved up by 0.72 eV, which makes the least direct gap 2.84 eV, as in HSE06. That is also its band gap.", "The transition across r²SCAN+rVV10's least direct gap, at Γ, is weak: its Kane energy 2|p|²/m is 0.71 eV, as a mean over polarisations (0.92 along a, 1.2 along b and 0.00 along c). That is summed over the 2 transitions within about 0.03 eV of the lowest. The first transition at that point whose mean Kane energy is 1 eV or more lies 2.06 eV higher. But absorption is strong just above that gap, so the transition across the least direct gap doesn't describe the edge.", "The polarisations' onsets lie close together: their spread, from where one reaches 1 per μm to where all do, is 0.01 eV.", "Up to 10 eV, the mean ε₂, smoothed by 0.1 eV, has 6 peaks, of which the lowest in energy and the most prominent are 5.7 at 3.4 eV, 5.1 at 5.8 eV, 2.4 at 6.8 eV and 2.7 at 9.0 eV.", "Sunlight (AM1.5G) offers 2.8 mA/cm² above the band gap of 2.84 eV, of which a film 500 nm thick on a mirror, with no reflection at its front, absorbs 2.7. With only the radiative loss of a perfect absorber with that gap, a film's efficiency would be 6.3%.", "The remaining notes are on the crystal's structure and ground state.", "Its volume ends 6% smaller than in the measured structure from which it began. The calculation leaves out thermal and zero-point expansion."]}, "run_times": {"this_property": ["HSE06 single point with band energies (64 atoms, 12 k-points, bands at 4 k-points): 87 s on 32 vCPUs (Intel Xeon).", "r²SCAN+rVV10 single point with independent-particle optics (64 atoms, 24 k-points, 278 bands, k·p interpolation between the k-points): 1.7 min on 16 vCPUs (Intel Xeon).", "r²SCAN+rVV10 single point with independent-particle optics (64 atoms, 24 k-points, 1 k-point for the optics, 85 empty bands): 67 s on 16 vCPUs (Intel Xeon).", "Together these used 91 vCPU-minutes."]}}